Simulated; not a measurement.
{"formula": "C16H15Cl2NO2S", "space_group": "P-1", "property": "refractive index and optical absorption", "method": {"name": "r²SCAN+rVV10 by independent particles, moved to HSE06's gap, without excitons, local fields, phonons or spin–orbit coupling", "program": "dft", "known_error": "In our tests on three crystals of molecules or rare-gas atoms the refractive index was 6 to 9% too high, partly because their relaxed cells are denser than the measured ones."}, "notes": ["Local fields, which are strong in a molecule or a molecular ion, would lower the index most along its bonds, and can halve the birefringence, though they hardly changed a carbonate's.", "The onsets rest on HSE06's gap, which is too narrow in such crystals, and leave out excitons, which lower a real edge and so take back much of that error, or reverse it. In our two tests, that gap lay 0.3 and 0.4 eV above the measured edge of absorption.", "Coordinates of k are in the reciprocal axes of the conventional cell.", "The remaining notes are on the crystal's structure and ground state.", "In a crystal of molecules, the gap in r²SCAN+rVV10 was typically 35 to 45% narrower than by G₀W₀ in our tests."], "structure": {"cell": {"a": 8.212, "b": 9.001, "c": 10.551, "alpha": 92.44, "beta": 100.12, "gamma": 92.24}, "sites": [["C", "2i", 0.0398, 0.4113, 0.3381], ["C", "2i", 0.1235, 0.6146, 0.6742], ["C", "2i", 0.1333, 0.9209, 0.1875], ["C", "2i", 0.1724, 0.1331, 0.5953], ["C", "2i", 0.2067, 0.2623, 0.6742], ["C", "2i", 0.2538, 0.1506, 0.1055], ["C", "2i", 0.2682, 0.1001, 0.5024], ["C", "2i", 0.2783, 0.0136, 0.1619], ["C", "2i", 0.3379, 0.3598, 0.6603], ["C", "2i", 0.3859, 0.4968, 0.7474], ["C", "2i", 0.3859, 0.2386, 0.081], ["C", "2i", 0.3991, 0.1969, 0.4879], ["C", "2i", 0.4263, 0.9474, 0.8301], ["C", "2i", 0.4335, 0.326, 0.5667], ["C", "2i", 0.4396, 0.9654, 0.1924], ["C", "2i", 0.4541, 0.8109, 0.8853], ["H", "2i", 0.037, 0.9916, 0.2115], ["H", "2i", 0.0708, 0.0572, 0.6066], ["H", "2i", 0.0794, 0.8522, 0.1014], ["H", "2i", 0.1254, 0.3745, 0.4194], ["H", "2i", 0.1315, 0.288, 0.7465], ["H", "2i", 0.1296, 0.1898, 0.0827], ["H", "2i", 0.1694, 0.8454, 0.2647], ["H", "2i", 0.2416, -0.0009, 0.4416], ["H", "2i", 0.3016, 0.985, 0.8063], ["H", "2i", 0.365, 0.3448, 0.0378], ["H", "2i", 0.4562, 0.466, 0.8395], ["H", "2i", 0.4738, 0.1714, 0.4154], ["H", "2i", 0.4664, 0.5717, 0.7038], ["H", "2i", 0.461, 0.8586, 0.2348], ["H", "2i", 0.463, 0.5993, 0.4429], ["O", "2i", 0.1407, 0.7852, 0.8999], ["O", "2i", 0.3343, 0.6077, 0.0153], ["N", "2i", 0.2416, 0.5754, 0.7768], ["S", "2i", 0.2837, 0.6974, 0.9069], ["Cl", "2i", 0.1289, 0.5021, 0.2266], ["Cl", "2i", 0.1956, 0.709, 0.5506]], "relaxed_in": "r²SCAN+rVV10", "starting_structure": "a measured one from the Crystallography Open Database"}, "values": {"refractive_index_at_long_wavelengths": 1.77, "electronic_permittivity": 3.13, "refractive_index_at_589_nm": 1.81, "refractive_index_at_589_nm_by_polarisation": {"at 21° from c": 1.71, "at 29° from b": 1.75, "at 33° from a": 1.96}, "birefringence_at_long_wavelengths": 0.223, "birefringence_at_589_nm": 0.256, "abbe_number": 25, "onset_of_direct_absorption_at_1_per_μm_eV": 4.77, "onset_above_band_gap_eV": 0.03, "onset_of_direct_absorption_at_10_per_μm_eV": 4.78, "direct_absorption_at_589_nm_per_μm": 0, "efficiency_of_an_ideal_solar_cell_0.5_μm_thick_by_direct_absorption_percent": 0.0}, "ground_state": {"method": "r²SCAN+rVV10", "program": "dft", "energy_above_hull_meV_per_atom": 267, "magnetic_order": "none"}, "notes_on_the_results": {"notes": ["Every transition is moved up by 0.85 eV, which makes the least direct gap 4.77 eV, as in HSE06. The band gap in HSE06 is 4.74 eV, and without phonons nothing is absorbed between the two.", "The transition across r²SCAN+rVV10's least direct gap, at a point near k = (0.04, −0.39, 0.28), is allowed: its Kane energy 2|p|²/m is 1.08 eV, as a mean over polarisations. That is summed over the 2 transitions within about 0.03 eV of the lowest.", "Some polarisation reaches 1 per μm at 4.77 eV, and at 5.17 eV all of them do, a spread of 0.40 eV. The first polarisation lies at 28° from a and the last at 34° from c, 57° apart. In between, the strongest absorption falls back to 0.50 per μm, at 5.10 eV.", "Up to 12 eV, the mean ε₂, smoothed by 0.1 eV, has peaks of 2.6 at 4.9 eV, 6.1 at 6.1 eV, 0.78 at 7.4 eV and 3.0 at 10.8 eV."]}, "run_times": {"this_property": ["HSE06 single point with band energies (74 atoms, 8 k-points, bands at 5 k-points): 63 s on 32 vCPUs (Intel Xeon).", "r²SCAN+rVV10 single point with independent-particle optics (74 atoms, 24 k-points, 298 bands, k·p interpolation between the k-points): 59 s on 16 vCPUs (Intel Xeon).", "r²SCAN+rVV10 single point with independent-particle optics (74 atoms, 24 k-points, 1 k-point for the optics, 113 empty bands): 38 s on 16 vCPUs (AMD EPYC).", "Together these used 59 vCPU-minutes."]}}